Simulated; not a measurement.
{"formula": "Ni2Al2Si", "space_group": "P-3m1", "property": "optical response and colour of a metal", "method": {"name": "r²SCAN", "program": "dft", "known_error": "In our tests on 21 metals, its reflectance near 633 nm missed the measured one by 4 percentage points in the median, but by 19 to 28 in copper, TiN and AuAl₂, and in an earlier test by 38 in VN."}, "notes": ["The spectrum is that of independent particles, without local fields or spin–orbit coupling. The free electrons' damping isn't calculated, but taken as 0.1 eV. The transitions between bands are smeared by 0.1 eV, and their lifetimes, which would smooth peaks and dips, are left out.", "A reflectance is a flat surface's at normal incidence, and the colour is that of its mirror reflection in daylight. They and ε are means over polarisations. The film is free-standing and has that mean ε, and the sunlight is AM1.5G. The sphere is far smaller than the wavelength, and a value for a range is a mean over photon energy. The dip is the lowest clear local minimum from 390 to 750 nm, and its place is only rough.", "The lowest plasmon is taken as the first energy at which ε₁ rises through zero with an ε₂ under 2, or under 5 if that zero is sharp. The strongest peak of energy loss can lie far higher. Over 8 eV ε₁ often grazes zero, so the plasmon can be many eV wide, and another zero could have counted. Its energy hasn't been tested against measurement."], "structure": {"cell": {"a": 3.9, "c": 4.904}, "sites": [["Ni", "2d", "1/3", "2/3", 0.1465], ["Al", "2d", "1/3", "2/3", 0.6481], ["Si", "1a", 0, 0, 0]], "relaxed_in": "r²SCAN", "starting_structure": "a calculated one from the Alexandria database"}, "values": {"unscreened_plasma_energy_of_free_electrons_eV": 5.46, "least_unscreened_plasma_energy_over_polarisations_eV": 3.77, "polarisation_of_plasmon_and_onset": "across c", "lowest_plasmon_eV": 18.78, "interband_onset_eV": null, "reflectance_percent": {"450 nm": 45, "550 nm": 46, "633 nm": 45, "650 nm": 45}, "permittivity_at_633_nm": {"ε1": 6.3, "ε2": 16}, "dip_in_reflectance": {"wavelength_nm": 740, "reflectance_percent": 43}, "interband_ε2": {"0.5 eV": 11, "0.75 eV": 13, "1 eV": 13, "1.25 eV": 13, "1.5 eV": 13, "2 eV": 16, "3 eV": 15, "5 eV": 11}, "colour_CIELAB": {"L*": 73, "a*": 0, "b*": 1, "C*": 1}, "sunlight_absorbed_by_an_opaque_piece_percent": 47, "daylight_through_a_10_nm_film_percent": 28, "width_of_hyperbolic_range_eV": 0.0, "absorption_of_a_small_sphere_in_water_um2_per_um3": {"400 to 700 nm": 13, "700 to 1350 nm": 7.8}, "mean_interband_ε2_from_800_to_2500_nm": 12}, "ground_state": {"method": "r²SCAN", "program": "dft", "energy_above_hull_meV_per_atom": 15, "magnetic_order": "none"}, "notes_on_the_results": {"notes": ["The free electrons' plasma energy is 5.46 eV (6.1 across c and 3.8 along c). The plasmon is given for light polarised across c, where the crystal conducts best. That polarisation's ε₁ first rises through zero at 1.56 eV, but with an ε₂ of 11 that is too damped to count as a plasmon. The lowest zero that is sharp, or has little loss, is the plasmon at 18.78 eV.", "Up to 8 eV, the mean ε₂ of the transitions between bands has a local peak of 18 at 3.3 eV. For light polarised across c, the ε₂ of the transitions between bands is already over 1 at 0.3 eV, the lowest energy that is looked at, so no onset is given. A clear window, in which it stays under 1 just above the plasmon, is looked for only where the plasmon lies under 5 eV.", "The absorption of a small sphere of it in water has no strong, clear peak between 0.5 and 5 eV, but rises to 44 μm² per μm³ by 5 eV. The sphere's plasmon needs ε₁ near −3.5 and a small ε₂.", "From 0.72 eV to 1.55 eV, ε₁ is negative for one polarisation and positive for another, and that is the widest of several such stretches. But to count as hyperbolic it has to be larger in size than ε₂ in both, and no such range is 0.05 eV wide. Within that stretch it comes nearest at 1.12 eV, where ε is −16 + 14i across c and 13 + 14i along c.", "The remaining notes are on the crystal's structure and ground state.", "The crystal lies 15 meV per atom above another structure of this formula, one from our own calculations in space group P3m1."]}, "run_times": {"this_property": ["r²SCAN single point with independent-particle optics (5 atoms, 972 k-points, 56 bands, k·p interpolation between the k-points): 59 s on 4 vCPUs (AMD EPYC)."]}}